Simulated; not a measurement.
{"formula": "Ge8Se7S", "space_group": "P-1", "property": "one free layer's structure and bands, and the energy to peel it off the crystal", "method": {"name": "r²SCAN+rVV10, with HSE06 for the gap that is marked so", "program": "dft", "known_error": "In our tests its exfoliation energies lay within the wide scatter of measurements for three crystals and 35% under the one measurement for a fourth, the gaps of 11 monolayers were on average a fifth narrower than tunnelling spectra give on a substrate (which itself narrows them), and the ionisation energies of three dichalcogenides were within 0.15 eV of the usual values on a substrate, so that with the narrow gaps their affinities came out 0.4 to 0.6 eV too large, while wide-gap BN's ionisation energy was 1.5 eV too small. Those tests were all without HSE06."}, "notes": ["The layer's values leave out spin–orbit coupling.", "The layer was relaxed with about 14 Å of vacuum between its images, keeping its symmetry, and wasn't tested for distortions or unstable vibrations. Its cell is converged to about 0.3% by its stress, with any steps made between relaxations in fixed cells.", "The space group and the ground state are the bulk crystal's, as are the sizes of the errors in the later notes, though their warnings about the method hold for the layer too."], "caution": "Some of these results are doubtful; see the notes after them.", "values": {"exfoliation_energy_meV_per_Å2": 29.7, "exfoliation_energy_meV_per_atom": 127, "layer_band_gap_eV": 1.69, "layer_band_gap_hse06_eV": 2.01, "layer_ionisation_energy_eV": 5.08, "layer_electron_affinity_eV": 3.38, "layer_magnetic_order": "none", "layer_thickness_between_outermost_nuclei_Å": 2.63, "layer_strain_when_freed_percent": {"least": -1.1, "greatest": 2.4}, "layer_spacing_in_the_crystal_Å": 5.45, "shortest_contact_between_layers_Å": 3.41}, "structure": {"free_layer": {"layer_group_in_its_standard_setting": "cm11", "cell": {"a": 8.789, "b": 8.789, "gamma": 116.05}, "columns": ["element", "x", "y", "height_Å"], "atoms": [["Ge", 0.4938, 0.7446, -1.316], ["Ge", 0.7446, 0.4939, -1.316], ["Ge", 0.0078, 0.2468, -1.281], ["Ge", 0.2468, 0.0079, -1.281], ["Ge", 0.1198, 0.6202, 1.289], ["Ge", 0.6202, 0.1198, 1.289], ["Ge", 0.8696, 0.8696, 1.298], ["Ge", 0.3685, 0.3685, 1.316], ["Se", 0.0576, 0.5563, -1.166], ["Se", 0.5563, 0.0576, -1.166], ["Se", 0.8058, 0.8058, -1.16], ["Se", 0.4305, 0.6803, 1.14], ["Se", 0.6803, 0.4305, 1.14], ["Se", 0.1813, 0.9317, 1.161], ["Se", 0.9317, 0.1813, 1.161], ["S", 0.3024, 0.3024, -0.997]], "relaxed_in": "r²SCAN+rVV10"}, "bulk_crystal": {"cell": {"a": 8.805, "b": 8.805, "c": 11.539, "alpha": 73.81, "beta": 73.65, "gamma": 62.17}, "sites": [["Ge", "2i", 0.088, 0.2162, 0.1227], ["Ge", "2i", 0.0898, 0.4721, 0.6256], ["Ge", "2i", 0.1533, 0.0244, 0.8768], ["Ge", "2i", 0.1587, 0.7781, 0.3762], ["Ge", "2i", 0.3332, 0.7267, 0.6297], ["Ge", "2i", 0.3495, 0.4641, 0.1214], ["Ge", "2i", 0.4004, 0.2845, 0.8785], ["Ge", "2i", 0.409, 0.0274, 0.3754], ["Se", "2i", 0.0305, 0.5211, 0.1459], ["Se", "2i", 0.1023, 0.0964, 0.3512], ["Se", "2i", 0.1471, 0.1537, 0.6481], ["Se", "2i", 0.2808, 0.7701, 0.1469], ["Se", "2i", 0.358, 0.3437, 0.3496], ["Se", "2i", 0.3936, 0.4076, 0.6505], ["Se", "2i", 0.4698, 0.9778, 0.8529], ["S", "2i", 0.2156, 0.7361, 0.8467]], "relaxed_in": "r²SCAN+rVV10", "starting_structure": "an ordered model of a disordered alloy, made by putting other elements into a structure from the Materials Project or the Crystallography Open Database and relaxing it with the learned potential PET-OMat"}}, "ground_state": {"method": "r²SCAN+rVV10", "program": "dft", "energy_above_hull_meV_per_atom": 30, "magnetic_order": "none"}, "notes_on_the_results": {"notes": ["Whether the layer's gap is direct is left open, since its cell is nearly 4 copies of a smaller one.", "In HSE06, by the DFT code, at the same positions and without spin–orbit coupling, the layer's gap is 2.01 eV. The crystal's gap in HSE06 is 1.41 eV.", "The shortest contact between the crystal's layers is Ge–Se, which may be partly a chemical bond, unlike those in the van der Waals crystals of our tests.", "The remaining notes are on the crystal's structure and ground state.", "At its size, the gap in r²SCAN+rVV10 is typically 20 to 40% too narrow, by our tests, and can be under half the real one."]}, "run_times": {"this_property": ["r²SCAN+rVV10 single point, 17 runs (32 atoms, 3×3×3 k-mesh): 15 to 19 s each on 16 vCPUs (AMD EPYC), summing to 4.7 min.", "r²SCAN+rVV10 single point, 2 runs (16 atoms, 9 k-points, cell with vacuum): 24 to 35 s each on 4 vCPUs (AMD EPYC).", "r²SCAN+rVV10 relaxation in a fixed cell, 5 runs (16 atoms, 9 k-points, cell with vacuum): from 14 s (4 steps) to 19 s (7 steps) on 16 vCPUs (AMD EPYC), summing to 82 s.", "r²SCAN+rVV10 single point with band energies, 4 runs (16 atoms, 9 k-points, cell with vacuum): from 20 s (bands at 30 k-points) to 38 s (bands at 40 k-points) on 16 vCPUs (AMD EPYC), summing to 2.0 min.", "HSE06 single point with band energies, 2 runs: 58 s (16 atoms, 4 k-points, bands at 4 k-points, cell with vacuum) and 77 s (32 atoms, 12 k-points, bands at 3 k-points) on 32 vCPUs.", "Together these used 3.4 vCPU-hours."]}}